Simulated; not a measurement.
{"material": "amorphous La₂Si₂O₇", "defect": "Ca in place of La", "method": "These results are calculated by density functional theory, in the hybrid HSE06 unless a key names another functional. The film is modelled by 6 periodic cells, with no surface, which were chosen from 8 for a low energy, a wide gap and few dangling bonds. First the learned potential PET-MAD-S 1.6 quenched them from the melt at about 70 K/ps, with springs to keep hot anions from pairing. r²SCAN then aged each by keeping whichever of over 100 local disturbances lowered it, and r²SCAN+rVV10 relaxed it to zero stress. Plain r²SCAN then relaxed its atoms once more. Each site is a random La atom of a cell. The film only relaxes about the defect, and isn't melted or annealed with it, so an impurity that was there during growth may be bonded otherwise. Our plane-wave PAW DFT code relaxed each charge at fixed volume and spin, first in r²SCAN (500 eV) from distorted starts and from the neighbouring charges' structures, and then in HSE06 (450 eV) from the best of those, at Γ. Spin–orbit coupling and zero-point motion are left out. Charged cells have Kumagai and Oba's correction, and vertical levels that of Gake et al., both in our own code, with the film's dielectric constants from perturbation theory in r²SCAN, at Γ in one to three of its cells.", "known_error": "In our tests, mostly on vacancies, H and main-group guests in oxides and nitrides, a site's thermodynamic level in HSE06 moved by 0.05 eV in VASP at the same structures (root mean square), by 0.2 in a cell four times as large, and by 0.2 with 60% more starts, which moved a mean of six sites by 0.1. Most hardly moved, and a few by 1 eV or more. Those starts moved HSE06's vertical levels by 0.4 eV, and formation energies in both HSE06 and r²SCAN by 0.2, apart from two sites in Si₃N₄. Where we compared them, HSE06's gaps of such cells lay from about 1.5 eV under measured ones (SiO₂ and AlN) to about 1 over (Nb₂O₅), so whether a level near an edge is in a real film's gap isn't settled.", "check_against_measurements": "In HSE06, eleven vertical levels in amorphous oxides were 0.9 eV from measured absorption, photoemission and detrapping energies (root mean square), which misses our bar of 0.6, though an absorption also has the attraction that these leave out. The error in a change was 1.2 eV, against 2.1 for predicting none. HSE06's thermodynamic levels in two silicate glasses failed against redox potentials in melts: under 80% of pairs were in order, and changes were worse than predicting none. A melt compensates each charge and these cells don't, and the errors follow the defect's charge, by about 1 eV for each unit.", "definitions": "A level is the Fermi level at which two relaxed charges are equal in energy, whatever barrier lies between them. A vertical level keeps the atoms of its first charge, and has no attraction between electron and hole. Each method's edges are its own highest filled and lowest empty levels of the same cell with nothing added. They can be tail states, and they and the film's own traps can lie on the miscoordinated atoms that a fast quench leaves. U is the level at which a charge gains an electron less that at which it loses one. It is given only at sites where every carrier is on or beside the defect, and the spin on the Ca changes in both steps with no bond between anions made or broken, so its mean needn't be the difference of the mean levels. A carrier counts as spread if under about half of it lies in a sphere of 15 atoms' volume. So small a cell can't hold a shallow, hydrogen-like state. A state with no unpaired electron is spin-restricted. Each method has its own state of each charge, which is the lowest that it found, except that one with a spread carrier has to be 0.7 eV lower to count, and one with a carrier trapped elsewhere 0.5 eV. Charges that weren't tried can be lower, as the film itself can trap further carriers. A bond is any contact within 0.45 Å of the covalent radii's sum that no third atom bridges at over 80°. Formation energies have the Fermi level at the method's own valence edge, and exchange atoms with fcc Ca and double hcp La. They leave out what the glass itself gained, where undoing the defect shows a gain. If the Ca held all the change, its formal valence would be the charge plus 3.", "charges_tried": ["0", "−1"], "sites": 6, "levels": [{"charges": "0/−1", "above_valence_edge_in_hse06_ev": {"mean": 1.17, "standard_deviation": 0.24, "sites": 6}, "below_conduction_edge_in_hse06_ev": {"mean": 4.67, "standard_deviation": 0.37, "sites": 6}, "above_valence_edge_by_site_in_hse06_ev": [1.03, 0.83, 1.25, 1.32, 1.07, 1.51], "above_valence_edge_where_all_carriers_are_on_or_beside_the_defect_in_hse06_ev": {"mean": 1.27, "standard_deviation": 0.22, "sites": 3}, "above_valence_edge_in_r2scan_ev": {"mean": 0.49, "standard_deviation": 0.17, "sites": 6}, "notes_on_hse06": ["At 3 of the 6 sites a carrier lies mainly on the film's atoms beyond the defect's first neighbours at charge 0, in a trap that the film has anyway or that the defect made.", "At 3 of the 6 sites the spin changes on the atoms beside the Ca, and hardly on the Ca itself."]}], "vertical_levels": [{"from_charge": "0", "to_charge": "−1", "above_valence_edge_in_hse06_ev": {"mean": 3.28, "standard_deviation": 0.42, "sites": 3}, "below_conduction_edge_in_hse06_ev": {"mean": 2.46, "standard_deviation": 0.42, "sites": 3}, "above_valence_edge_by_site_in_hse06_ev": [null, null, 3.11, null, 2.97, 3.77], "notes_on_hse06": ["At 3 of the 6 sites there is no value, as a carrier lay away from the defect, the orbital nearest the gap wasn't the defect's, the changed state wasn't found on it, or a calculation failed. The mean leaves such sites out."]}, {"from_charge": "−1", "to_charge": "0", "above_valence_edge_in_hse06_ev": {"mean": -0.13, "sites": 1}, "below_conduction_edge_in_hse06_ev": {"mean": 6.07, "sites": 1}, "above_valence_edge_by_site_in_hse06_ev": [null, null, -0.13, null, null, null], "notes_on_hse06": ["At 5 of the 6 sites there is no value, as a carrier lay away from the defect, the orbital nearest the gap wasn't the defect's, the changed state wasn't found on it, or a calculation failed. The mean leaves such sites out.", "At 1 of the 6 sites it lies within the valence band."]}], "states_in_hse06": [{"charge": "0", "sites_by_where_its_carriers_lie": {"some trapped elsewhere in the film": 3, "on or beside the defect": 3}, "sites_where_it_is_the_lowest_of_the_charges_tried_somewhere_in_the_gap": 6, "sites_by_unpaired_electrons": {"1": 6}, "sites_by_element_with_most_spin": {"O": 6}, "the_guests_spin_and_bonds_are_of": "the 3 of these sites with no carrier elsewhere", "spin_on_the_added_Ca_where_the_state_has_unpaired_electrons": {"mean": 0.0, "standard_deviation": 0.0, "sites": 3}, "bonds_of_the_added_Ca": {"O": {"mean_number": 6.7, "mean_length_angstrom": 2.45}}, "formation_energy_in_r2scan_ev": {"mean": 3.52, "standard_deviation": 0.25, "sites": 6}}, {"charge": "−1", "sites_where_it_is_the_lowest_of_the_charges_tried_somewhere_in_the_gap": 6, "sites_by_unpaired_electrons": {"0": 6}, "bonds_of_the_added_Ca": {"O": {"mean_number": 6.2, "mean_length_angstrom": 2.43}}, "formation_energy_in_r2scan_ev": {"mean": 4.01, "standard_deviation": 0.19, "sites": 6}}], "film": {"cells": 6, "atoms_in_a_cell": {"La": 20, "O": 70, "Si": 20}, "atoms_of_all_its_cells_by_number_of_bonds_in_r2scan": {"La": {"6": 12, "7": 42, "8": 59, "9": 7}, "O": {"2": 26, "3": 247, "4": 147}, "Si": {"4": 120}}, "density_in_r2scan_rvv10_g_per_cm3": 4.7, "static_dielectric_constant_in_r2scan": 13.55, "electronic_dielectric_constant_in_r2scan": 3.26, "gap_in_hse06_ev": 5.83, "gap_in_r2scan_ev": 4.61, "cells_found_to_trap_one_hole_stably_with_nothing_added_in_hse06": "6 of 6", "level_of_that_hole_above_valence_edge_in_hse06_ev": {"mean": 1.02, "standard_deviation": 0.19, "sites": 6}, "cells_found_to_trap_one_electron_stably_with_nothing_added_in_hse06": "6 of 6", "level_of_that_electron_above_valence_edge_in_hse06_ev": {"mean": 5.15, "standard_deviation": 0.28, "sites": 6}}, "run_times": ["a batch of r²SCAN relaxations in our DFT code, 51 runs (110 atoms): 13 to 664 s each on 16 vCPUs (AMD EPYC, Intel Xeon).", "a batch of HSE06 relaxations in our DFT code, 26 runs (110 atoms): 48 to 1,338 s each on 16 vCPUs (AMD EPYC).", "a batch of HSE06 single points in our DFT code, 3 runs (110 atoms): 47 to 174 s each on 16 vCPUs (AMD EPYC)."]}